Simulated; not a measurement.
{"step": "Si2Cl6* → SiCl2SiCl3* + Cl*", "covered_by": "N(CH3)2*, 4 in the cell, or 2.6 a nm²", "face": "TaSi₂(10-12)", "about": "Part of a network of reactions for the thermal atomic layer deposition of TaSi2 on itself. The slab was cut from the crystal at rev-vdW-DF2's lattice (a = 4.800, c = 6.586 Å), and is 7.6 Å thick, with its lowest 52% of atoms held and Si outermost. In rev-vdW-DF2 it had the lowest surface energy of 24 endings of 6 low-index faces that aren't polar, each in its smallest cell, at chemical potentials midway between those of the film's equilibria with its two neighbouring solids. In rev-vdW-DF2's tests of this slab with Cl, CO and an adatom, a finer k-mesh than the energies' moved an energy of adsorption by up to 0.009 eV (0.6%), a wider cell (where the site was the same) by 0.01 eV (0.7%), and more held layers by 0.06 eV (3.8%), where the percentages are of those energies' mean size.", "method": "Plane-wave PAW DFT in our DFT code. rev-vdW-DF2 made the structures and vibrations, from starts that learned potentials proposed, and r²SCAN+rVV10, optB88-vdW and RPBE are single points on those structures. optB88-vdW is close kin to rev-vdW-DF2, so their agreement shows little. RPBE has no dispersion, so it binds large fragments too weakly, to the slab and to each other. A star marks what is adsorbed. Energies are electronic, with no zero-point energy unless they say so. PET-MAD ran with D3 dispersion. The slab is Ta27Si60, with its lowest 45 atoms held, in a cell of 1.53 nm² by 27.5 Å, with a dipole correction. Its k-mesh is 2×2 shifted for structures and 3×3 shifted for energies, which are extrapolated from a Gaussian smearing of 0.2 eV. Each energy had a search for lower electronic states. rev-vdW-DF2's also tested for a magnet, and the other methods have spin only where it found one. In a bond or a structure the slab's atoms are marked (s) and the layer's (l), and z is from the slab's highest atom under the layer alone. Atoms count as bonded within 1.22 times the sum of their covalent radii plus 0.1 Å, and hollows of different stacking aren't told apart. Wavenumbers are with the slab held still, so by the reduced mass the stretch of a bond to one of its atoms is too low, by up to about half where that atom is much the lighter. The layer is held still too, so the stretch of a heavy atom's bond to one of its light atoms can be several times too low. The layer's copies are spectators, and whatever the equation names is added to them. Every structure has that same count, which stay whole on the slab but are arranged anew, and its energy is taken against the layer alone, as its own search arranged it, which needn't be the lowest way. What is added can squeeze the spectators into the rest of a small cell, which can cost more than on a wide face at this coverage. Only a metal atom that is added, bare or in a complex, may bond to spectators, and not if one of its ligands is their like. Any other bond to one counts as another species, and so as another step. Whether such a layer would form, or last at a process's temperature, isn't tested here. Each reactant and product is at its lowest found, in a cell of its own with the whole layer. But Si2Cl6* was sought by landing the free molecule, so a lower form may lie behind a barrier. A path may pass through such a form, and the values still count from the given one.", "the_layer_alone_in_rev-vdW-DF2": {"copies_by_their_bonds": {"N to 1 Si and 1 Ta": 3, "N to 1 Si": 1}}, "search": "The learned potential PET-MAD began 18 scans and 40 guesses with the bonds half made, tried tops in 96 further arrangements of the spectators, and refined the lowest. DFT tried 1 of its lowest paths, and a lower one may exist. Moves between sites, of the spectators too, are taken to be faster than the step.", "known_errors": ["Against 15 barriers of small molecules on Ru, Rh, Ir and NiAl, derived from measurements (three are those of functionals that match molecular beams, one of them RPBE), the mean absolute error was 0.41 eV (46% of the mean size) in rev-vdW-DF2, 0.50 (55%) in r²SCAN+rVV10, 0.35 (39%) in optB88-vdW and 0.16 (18%) in RPBE. On average rev-vdW-DF2 put the 7 from the gas 0.56 eV (77%) too low, the 5 splittings on the surface 0.29 eV (31%) too low and the 3 recombinations 0.28 eV (22%) too high. In rev-vdW-DF2, 29 differences between them of over 0.2 eV (0.87 on average) were 58% off, and 86% had the right sign. So rev-vdW-DF2 missed our pass mark (0.2 eV and 25%, with differences under 50% off and 85% right in sign). RPBE met it. Trends between faces are barely tested. No measured case had a halogen, a precursor or a large ligand, or was on Mo or a silicide.", "That check is of clean faces. Among spectators only two values were checked, water's binding among O on Ru and CO's barrier to burning among O on Rh (with 0.44 of a layer, against the measured 0.5), and the mean absolute error was 0.18 eV (20% of the mean size) in rev-vdW-DF2, 0.33 (37%) in r²SCAN+rVV10, 0.18 (21%) in optB88-vdW and 0.27 (30%) in RPBE. These are too few for a pass.", "A lower arrangement may exist. A fragment that is no step's reactant has seldom had such a start.", "Of 161 random states and tops on covered faces, a search twice as long from another seed found one lower by over 0.1 eV for 29 (18%), by 1.12 eV at most, and only a higher one for 25. It found one for 1 of the 2 that had none.", "In 14 random cases with no spin in the narrower cells, VASP's r²SCAN+rVV10 gave the saddles' heights over their two ends within 0.008 eV of this program's on average (1.0% of their mean size), and 0.04 eV at worst."], "outcome": "The top is a saddle that was converged on DFT's forces, with a negative curvature along its mode. DFT relaxations from its two sides gave the structures before and after it. Those could stop at 0.05 eV/Å, so either may be a shelf and no true minimum.", "top_above_the_reactants_eV": {"covered": {"rev-vdW-DF2": 1.1, "r²SCAN+rVV10": 1.32, "optB88-vdW": 1.15, "RPBE": 1.34, "range": "0.24 eV, 20% of their mean size (0.22 eV without RPBE)"}, "clean": {"rev-vdW-DF2": 0.31, "r²SCAN+rVV10": 0.42, "optB88-vdW": 0.36, "RPBE": 0.74}}, "top_above_the_free_molecule_eV": {"covered": {"rev-vdW-DF2": 0.41, "r²SCAN+rVV10": 0.64, "optB88-vdW": 0.22, "RPBE": 1.66, "range": "1.44 eV, 197% of their mean size (0.42 eV without RPBE)", "signs": "agree"}, "clean": {"rev-vdW-DF2": -0.21, "r²SCAN+rVV10": -0.12, "optB88-vdW": -0.31, "RPBE": 1.15}}, "rise_of_the_top_from_the_clean_face_eV": {"rev-vdW-DF2": 0.62, "r²SCAN+rVV10": 0.76, "optB88-vdW": 0.53, "RPBE": 0.51, "range": "0.25 eV, 41% of their mean size (0.23 eV without RPBE)", "signs": "agree"}, "rates": {"about": "By transition-state theory, at kT/h over the highest in free energy of the top and the two sides, with no tunnelling, diffusion or count of equivalent paths. Where two fragments meet, a constant is per site, and is to be multiplied by both coverages. The adsorbate's atoms vibrate harmonically on a rigid slab, with imaginary modes and those under 50 cm⁻¹ raised to that, which understates the entropy of what is loosely bound. They leave out the layer's own vibrations and the entropy of its arrangements. The products apart have no energy here, so no rise to them is counted.", "°C": [200, 300, 400], "forward": {"rev-vdW-DF2_zero_point_change_to_the_top_eV": -0.05, "rev-vdW-DF2_prefactor_over_the_top_at_300_°C_per_s": "7.0e+12", "log10_rate_constant_per_s": {"rev-vdW-DF2": [1.5, 3.6, 5.0], "r²SCAN+rVV10": [-0.8, 1.6, 3.3], "optB88-vdW": [1.1, 3.2, 4.6], "RPBE": [-1.0, 1.5, 3.2], "range": [2.5, 2.1, 1.8], "range_without_RPBE": [2.3, 2.0, 1.7]}}, "from_the_gas": {"about": "Of an ideal gas that is trapped at every collision, and then either leaves or takes this step, on 15 sites a nm². It assumes a free way to where the path begins, which may be a ready hole in the layer, so the real chance may be orders of magnitude lower.", "collisions_per_site_and_s_at_10_Pa": [4900.0, 4500.0, 4100.0], "log10_chance_per_collision_if_the_way_in_is_free": {"rev-vdW-DF2": [-8.6, -7.6, -6.9], "r²SCAN+rVV10": [-11.0, -9.6, -8.6], "optB88-vdW": [-6.6, -6.0, -5.5], "RPBE": [-21.9, -18.6, -16.3], "range": [15.3, 12.6, 10.8], "range_without_RPBE": [4.4, 3.6, 3.1]}}}, "in_rev-vdW-DF2": {"apart": {"Si2Cl6*": "it lies clear of the slab"}, "along_the_path": {"before": {"eV_against_the_top_on_the_structures_mesh": -0.97, "parting_Si5–Cl7_Å": 2.05, "bonded": "it lies clear of the slab"}, "top": {"eV_against_the_top_on_the_structures_mesh": 0.0, "parting_Si5–Cl7_Å": 2.55, "bonded": "Cl to 1 Si"}, "after": {"eV_against_the_top_on_the_structures_mesh": -1.86, "parting_Si5–Cl7_Å": 4.27, "bonded": "Si to 1 Si; Cl to 1 Si and 1 Ta"}}, "at_the_top": {"bonds_to_the_slab_Å": {"Cl7–Si(s)": [2.32]}, "own_bonds_Å": {"Cl1–Si2": 2.06, "Si2–Cl3": 2.08, "Si2–Cl4": 2.08, "Si2–Si5": 2.38, "Si5–Cl6": 2.1, "Si5–Cl7": 2.55, "Si5–Cl8": 2.1}, "bader_charge_e": -0.79, "bader_charges_e": {"Cl1": -0.72, "Si2": 1.96, "Cl3": -0.73, "Cl4": -0.73, "Si5": 1.53, "Cl6": -0.73, "Cl7": -0.63, "Cl8": -0.73}, "work_function_eV": {"the_layer_alone": 3.56, "with_it": 4.55}, "wavenumbers_cm-1": "127i 8 15 24 28 37 43 50 66 80 115 124 143 160 173 176 190 230 327 431 491 498 526 550", "to_the_nearest_spectators_Å": ["Cl7–H(l) 2.68", "Cl4–H(l) 2.76", "Cl7–C(l) 3.30"], "structure_Å": "Cl1 0.00 0.00 6.89; Si2 -0.57 -0.26 4.92; Cl3 -2.59 -0.76 4.92; Cl4 -0.40 1.58 3.97; Si5 0.56 -1.89 3.60; Cl6 2.43 -0.97 3.33; Cl7 0.38 -3.15 1.39; Cl8 0.86 -3.48 4.93; Si(s) 1.30 -2.66 -0.69; H(l) -2.10 -4.14 1.42; H(l) -2.60 1.25 2.35; C(l) 3.55 -3.94 1.88"}}, "notes": ["In RPBE the reactant lies above the free molecule at this structure, so barriers and rates from that state mean little there."], "run_times": ["a search for a fragment's layers with the learned potential PET-MAD (195 atoms): 5,855 s on 16 vCPUs (Intel Xeon).", "anneals by molecular dynamics, and relaxations with a learned potential, and not DFT (123 atoms): 98 s on one shared H100.", "relaxations with a learned potential, and not DFT (123 atoms): 2 s on one shared H100.", "rev-vdW-DF2 relaxation of a slab in our DFT code, 5 runs (123 atoms): 234 to 422 s each on 16 vCPUs (AMD EPYC, Intel Xeon).", "rev-vdW-DF2 single point on a slab in our DFT code, with a search for lower electronic states, 4 runs (123 to 131 atoms): 90 to 515 s each on 16 vCPUs (AMD EPYC, Intel Xeon).", "a search for a fragment's poses with the learned potential PET-MAD (95 atoms): 950 s on 16 vCPUs (AMD EPYC).", "a search for a step's saddles with the learned potential PET-MAD, 2 runs (95 to 131 atoms): 1,772 to 5,001 s each on 16 vCPUs (AMD EPYC, Intel Xeon).", "a search for a fragment's poses among spectators with the learned potential PET-MAD (131 atoms): 951 s on 16 vCPUs (AMD EPYC).", "rev-vdW-DF2 search for a saddle and its ends in our DFT code, with the learned potential PET-MAD choosing the steps (131 atoms): 1,420 s on 16 vCPUs (Intel Xeon).", "r²SCAN+rVV10 single point on a slab in our DFT code, with a search for lower electronic states, 2 runs (123 to 131 atoms): 277 to 512 s each on 16 vCPUs (AMD EPYC, Intel Xeon).", "optB88-vdW single point on a slab in our DFT code, with a search for lower electronic states, 2 runs (123 to 131 atoms): 86 to 197 s each on 16 vCPUs (AMD EPYC, Intel Xeon).", "RPBE single point on a slab in our DFT code, with a search for lower electronic states, 2 runs (123 to 131 atoms): 180 to 224 s each on 16 vCPUs (Intel Xeon).", "rev-vdW-DF2 force constants of an adsorbate by finite differences in our DFT code, 2 runs (131 atoms): 1,298 to 1,843 s each on 16 vCPUs (Intel Xeon)."]}